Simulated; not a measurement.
{"formula": "Mn2GeS4", "space_group": "Pnma", "property": "dielectric response", "method": {"name": "r²SCAN finite displacements for the vibrations and the Born charges, by forces and Berry phases, and HSE06 perturbation theory for the electronic permittivity, at 0 K, in its magnetic order", "program": "dft", "known_error": "In our tests of this method on magnetic insulators in which HSE06 gave a value, most of them with a U, the electronic permittivity was typically 5% from the measured one (12 crystals, whose mean errors reached 10%), and the static one typically 7% (15, many measured at room temperature, whose mean errors reached 21%)."}, "notes": ["The indices and the reflectance, at normal incidence, hold well below the gap and above the vibrations, and the polarisability is by Clausius and Mossotti's relation. A single permittivity is a mean over directions, and the single index and the reflectance follow from the mean electronic permittivity. The principal indices are listed lowest first, and the birefringence is their spread.", "Tensors have x along a and y in the plane of a and b, and a Born tensor is that of the atom at its site's listed position, with a row for each direction of the field. An element's sites are numbered in the structure's order.", "The listed frequencies are harmonic, at Γ and transverse, with each degenerate set given once. Stability away from Γ wasn't calculated.", "The remaining notes are on the crystal's structure and ground state.", "r²SCAN can choose the wrong magnetic order, or give one to a crystal that really has none."], "caution": "Some of these results are doubtful; see the notes after them.", "values": {"static_permittivity": 12.3, "electronic_permittivity": 6.0, "ionic_permittivity": 6.32, "refractive_index": 2.45, "principal_refractive_indices": [2.395, 2.397, 2.554], "birefringence": 0.159, "reflectance_below_the_gap": 0.177, "electronic_polarisability_Å3_per_formula_unit": 21.1, "static_permittivity_tensor": [[11.7, 0, 0], [0, 12.7, 0], [0, 0, 12.6]], "electronic_permittivity_tensor": [[5.74, 0, 0], [0, 5.74, 0], [0, 0, 6.52]], "born_charges_e": [{"site": "Mn1", "mean": 2.42, "tensor": [[2.04, 0.55, 0.18], [0.43, 2.45, 0.33], [0.05, 0.14, 2.75]]}, {"site": "Mn2", "mean": 2.69, "tensor": [[2.98, 0, -0.09], [0, 2.69, 0], [0.01, 0, 2.41]]}, {"site": "Ge", "mean": 2.82, "tensor": [[2.3, 0, 0.08], [0, 2.53, 0], [0.06, 0, 3.64]]}, {"site": "S1", "mean": -1.89, "tensor": [[-1.43, 0, 0.07], [0, -1.35, 0], [0.04, 0, -2.88]]}, {"site": "S2", "mean": -1.98, "tensor": [[-2.41, 0, -0.02], [0, -1.53, 0], [-0.14, 0, -2.01]]}, {"site": "S3", "mean": -2.03, "tensor": [[-1.74, 0.25, 0], [0.33, -2.4, 0.07], [-0.07, 0.12, -1.95]]}], "infrared_active_frequencies_cm-1": [60, 74, 90, 96, 98, 99, 109, 109, 113, 117, 151, 165, 168, 170, 176, 195, 199, 210, 212, 213, 228, 231, 232, 247, 252, 261, 263, 272, 361, 362, 367, 381, 401, 412, 414], "permittivity_that_each_adds": [0.01, 0.09, 0.04, 0.53, 0.01, 0.03, 0.01, 0.24, 0.0, 0.01, 0.33, 0.47, 0.51, 0.09, 0.91, 0.04, 0.0, 0.93, 0.15, 0.02, 0.34, 0.11, 0.0, 0.04, 0.04, 0.01, 0.64, 0.0, 0.01, 0.05, 0.27, 0.2, 0.0, 0.19, 0.0], "other_optical_frequencies_cm-1": [52, 67, 75, 76, 86, 93, 93, 98, 107, 113, 120, 128, 132, 140, 140, 146, 151, 162, 164, 176, 176, 179, 180, 186, 207, 213, 216, 220, 226, 233, 233, 245, 249, 250, 251, 275, 278, 361, 362, 366, 367, 369, 375, 375, 415, 417], "highest_polar_longitudinal_frequency_cm-1": 438}, "structure": {"cell": {"a": 12.717, "b": 7.403, "c": 6.021}, "sites": [["Mn", "4a", 0, 0, 0], ["Mn", "4c", 0.2713, 0.25, -0.0067], ["Ge", "4c", 0.0895, 0.25, 0.4146], ["S", "4c", 0.0927, 0.25, 0.7789], ["S", "4c", 0.4298, 0.25, 0.2426], ["S", "8d", 0.1677, 0.0157, 0.2495]], "relaxed_in": "r²SCAN", "starting_structure": "a measured one from the Crystallography Open Database"}, "ground_state": {"method": "r²SCAN", "program": "dft", "energy_above_hull_meV_per_atom": 0, "magnetic_order": "antiferromagnetic"}, "notes_on_the_results": {"notes": ["Perturbation theory here doesn't take r²SCAN with spin, so the electronic permittivity is HSE06's, on the same structure. The field's k-mesh was a little too coarse. So HSE06's response is corrected by half of the change that PBEsol+U shows from that mesh to a converged one, since HSE06's electronic permittivity changed by about that share in our tests. Uncorrected, the mean electronic permittivity is 5.93.", "Of the 6.32 that the ions add to the mean permittivity, 0.93 comes from the vibration at 210 cm⁻¹ (kinetic energy 68% S and 26% Mn), 0.91 from that at 176 cm⁻¹ (63% Mn, 22% S and 15% Ge) and 0.64 from that at 263 cm⁻¹ (68% S, 20% Ge and 11% Mn). The lowest vibration that adds 0.1 or more is at 96 cm⁻¹ (75% Mn, 13% S and 12% Ge), and adds 0.53. The polar vibrations' mean frequency, weighted by what each adds and taken over inverse squares, is 168 cm⁻¹. That leaves out those under 90 cm⁻¹, which together add only 0.10.", "The lowest optical vibration's kinetic energy is 47% Mn, 35% S and 19% Ge, and the highest one's 73% S and 27% Ge.", "Where the gap without exact exchange is narrow or closed, as it is here, HSE06's electronic permittivity can be far off.", "The structure's symmetry forbids piezoelectricity.", "For comparison, the crystal was relaxed again and calculated wholly in PBEsol, with a U of 3.9 eV on Mn. Its volume there is 0.6% larger. That gives a mean electronic permittivity of 6.90 and a static one of 12.5, with the lowest vibration at 48 cm⁻¹. That relaxation, and any run in PBEsol with phonons or Berry phases, count in this record's times, but not in its values.", "The remaining notes are on the crystal's structure and ground state.", "The crystal's relaxation moved far from the starting structure.", "An atom of Mn has a shortest bond of 2.51 Å, against 2.28 in the starting structure. So it may have ended in a higher spin state than the real crystal's, and then the structure, moments and gap aren't the real one's.", "Without a U, the gap in r²SCAN of a compound with moments on an open d shell can be several times too narrow."]}, "run_times": {"this_property": ["r²SCAN finite-difference Γ-point phonons with their ground state (28 atoms, 48 k-points, spin-polarised): 41 min on 16 vCPUs (AMD EPYC).", "r²SCAN single point with Berry-phase polarisation, 26 runs (28 atoms, 90 k-points, spin-polarised): 3.7 to 8.3 min each on 16 vCPUs (AMD EPYC), summing to 2.6 h.", "HSE06 single point (28 atoms, 18 k-points, spin-polarised): 96 s on 16 vCPUs (AMD EPYC).", "HSE06 DFPT permittivity and Born charges with their ground state (28 atoms, 18 k-points, spin-polarised): 69 min on 32 vCPUs (AMD EPYC).", "PBEsol+U single point (28 atoms, 18 k-points, spin-polarised): 24 s on 4 vCPUs (AMD EPYC).", "PBEsol+U single point, 2 runs (28 atoms, 90 k-points, spin-polarised): 20 to 25 s each on 16 vCPUs (AMD EPYC).", "PBEsol+U single point with band energies, 6 runs (28 atoms, 90 k-points, spin-polarised): from 29 s (bands at 13 k-points) to 63 s (bands at 81 k-points) on 16 vCPUs (AMD EPYC), summing to 4.0 min.", "PBEsol+U DFPT permittivity and Born charges with their ground state (28 atoms, 18 k-points, spin-polarised): 6.6 min on 16 vCPUs (AMD EPYC).", "PBEsol+U DFPT permittivity and Born charges with their ground state (28 atoms, 48 k-points, 192-point k-mesh for the field's response in a reduced basis, spin-polarised): 9.4 min on 32 vCPUs (AMD EPYC).", "PBEsol+U relaxation (28 atoms, 18 k-points, spin-polarised, 5 steps): 15 s on 16 vCPUs (AMD EPYC).", "PBEsol+U DFPT Γ-point phonons, permittivity and Born charges with their ground state (28 atoms, 48 k-points, 192-point k-mesh for the field's response in a reduced basis, spin-polarised): 53 min on 32 vCPUs (AMD EPYC).", "Together these used 126 vCPU-hours."]}}